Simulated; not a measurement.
{"property": "XPS core-level shifts at a defect", "host": "hexagonal La₂O₃", "formula": "La2O3", "space_group": "P-3m1", "defect": "an interstitial O next to an interstitial O", "symbol": "O_i–O_i(-2)", "charge": -2, "series": ["Core-level shifts of the host's atoms around native defects in hexagonal La₂O₃"], "method": "Every value is calculated by DFT, and not measured, in the plane-wave PAW program VASP 6.6.1. The cell has 120 sites, on a lattice from r²SCAN in our DFT code, with one mean-value k-point, a cutoff of 410 eV and the PAW files La and O. The start is the lowest state of this charge in an earlier search of many sites, shapes and spins, in r²SCAN and HSE06. Its relaxation is in the meta-GGA r²SCAN, as a closed shell. That state's bonds, charges and core levels are used to choose at most three atoms, within 5.5 Å of the defect. On that structure, r²SCAN, the screened hybrid HSE06 and the GGA PBEsol give each one's binding energy as the difference of two total energies (ΔSCF), without and with a whole core hole. Its electron leaves the cell, the valence electrons relax, and the atoms and the other core electrons are held. The hole has no spin, and there is no spin–orbit coupling. Such an energy holds a constant of the PAW file, so only its shift is given, from a reference in the same supercell. Our own code aligns each cell with the perfect one by its far atoms' core levels, and takes out the potential of a charged defect's images, as Kumagai and Oba's point charges (Phys. Rev. B 89, 195205) in the crystal's calculated static permittivity. Bader charges are from critic2, with the smooth valence density summed in the whole density's basins, so they can differ from all-electron ones. The warm-ups start from neutral atoms' density, which in a charged cell draws a harmless warning from VASP's mixer (BRMIX).", "definitions": "A positive shift is to a higher binding energy. It's that between two peaks of one sample, with one Fermi level, in the limit of few defects. A defect that moves the Fermi level also moves all the peaks together, which isn't counted. A charged defect's own potential is counted, with no screening by free carriers or by a nearby defect of the other sign. The initial-state part is from the Kohn–Sham core level in the ground state, and the screening part is the rest, which is negative where the electrons screen the hole better than at the reference. The final state is the one that an SCF with a closed shell reached, and there are no satellites, widths or intensities. Few atoms lie beside a dilute defect, so a shift doesn't show that its peak could be seen. A small v is a vacancy.", "lab_check": "This method missed its lab check, whose mark was a mean miss of 25%. On 36 shifts of a host's atom with one or two known bonds changed, r²SCAN's mean miss was 0.63 eV, or 56% of the measured shifts' mean size (59% in HSE06 and 52% in PBEsol). Of the 34 that were measured at 0.3 eV or more, it gave 33 the right sign and 1 almost no shift, but it gave the smaller shift of Si–H in silicon the wrong sign. All are lines of O, C, Si, Ge or As, so no metal's line was checked, and none was measured at a lone defect in a bulk crystal. They are of the same bond at a surface, at an interface or in a film, where its strain, screening and charge differ. Our shift was too large in 13 of the 14 where our defect was charged (mostly O–H), and too small in 15 of the 22 where it was neutral. On 6 shifts between two forms of a guest, mostly in heavily doped or implanted samples, r²SCAN's mean miss was 2.55 eV (89%), with every sign right. Most of that miss is from two shifts in SiO₂ between forms of opposite charge, which it made about 2.5 times too large.", "known_error": "In our tests in r²SCAN, a cell about twice as large moved 35 shifts at 16 charged defects by a mean 0.02 eV (1.5% of their mean size) and at most 0.08, and 12 shifts at 6 neutral ones by a mean 0.04 eV (6%) and at most 0.15, at a deep defect in silicon. A cutoff of 600 eV with harder PAW files for the light elements moved 20 shifts by a mean 0.01 eV (0.7%). Like atoms' core levels in the perfect cells differ by up to 0.04 eV, and mostly by under 0.01, so a shift of under 0.1 eV means little. Searching 61 defects again, with three times the random moves, found a lower state at 7 of their 183 stable charges (4%).", "notes": ["A list of an atom's neighbours stops at twelve or fourteen, and may skip mere contacts, so more atoms can lie within its range of lengths."], "lines": [{"line": "O 1s", "atom": "O1", "which": "part of the defect itself, on no site of O's own or sharing one", "neighbours_in_r²SCAN": "1 O at 1.46 Å and 4 La at 2.46 to 3.19 Å", "Bader_charge_in_r²SCAN_e": -0.76, "against": "the mean line of O's sites in the perfect crystal", "shift_eV": {"r²SCAN": 2.53, "HSE06": 2.63, "PBEsol": 2.39}, "agreement_between_methods": "The three methods agree on the sign. They span 0.24 eV, or 10% of their mean size.", "parts_in_r²SCAN_eV": {"initial_state": 2.12, "screening": 0.41}, "alignment_and_images_included_in_r²SCAN_eV": -0.1, "reference_sites_in_r²SCAN": [{"share": 0.33, "neighbours": "6 La at 2.73 Å", "Bader_charge_e": -1.44, "shift_from_the_mean_eV": -0.26}, {"share": 0.67, "neighbours": "4 La at 2.37 to 2.45 Å", "Bader_charge_e": -1.36, "shift_from_the_mean_eV": 0.13}]}, {"line": "O 1s", "atom": "O2", "which": "of the O at and around the defect, the one with the largest negative initial-state shift, which is part of the defect itself, on no site of O's own or sharing one", "neighbours_in_r²SCAN": "6 La at 2.50 to 2.62 Å and 8 O at 2.65 to 3.10 Å", "Bader_charge_in_r²SCAN_e": -1.34, "against": "the mean line of O's sites in the perfect crystal", "shift_eV": {"r²SCAN": -1.22, "HSE06": -1.25, "PBEsol": -1.11}, "agreement_between_methods": "The three methods agree on the sign. They span 0.14 eV, or 12% of their mean size.", "parts_in_r²SCAN_eV": {"initial_state": -1.19, "screening": -0.03}, "alignment_and_images_included_in_r²SCAN_eV": -0.1, "reference_sites_in_r²SCAN": [{"share": 0.33, "neighbours": "6 La at 2.73 Å", "Bader_charge_e": -1.44, "shift_from_the_mean_eV": -0.26}, {"share": 0.67, "neighbours": "4 La at 2.37 to 2.45 Å", "Bader_charge_e": -1.36, "shift_from_the_mean_eV": 0.13}]}], "structure_in_r²SCAN": {"shape": "One O lies between the sites, with 6 La at 2.50 to 2.62 Å and 6 O at 2.65 to 2.67 Å. One O lies 0.76 Å from a 6-fold site of O, with 1 O at 1.46 Å and 4 La at 2.46 to 3.19 Å. Those two atoms are 4.71 Å apart. The site of O that holds O and O is of kind 1 of 2, which has 6 La at 2.73 Å in the perfect crystal.", "largest_force_eV_per_Å": 0.02, "triplet_above_the_closed_shell_at_this_structure_and_k_point_eV": 4.05, "nearest_and_most_shifted_atoms": {"columns": "atom, x, y and z (Å from the defect's middle), Bader charge (e), and initial-state shift (eV; La 3d and O 1s) from its own site in the perfect crystal, or for one of the defect's own atoms from its reference", "rows": ["O1 -1.221 -1.506 -1.340 -0.76 +2.12", "O2 1.221 1.506 1.340 -1.34 -1.19", "O3 -0.240 -2.260 -2.122 -0.77 +2.24", "La4 -2.738 -3.028 -0.136 +2.08 -0.24", "La5 -0.634 0.510 -0.015 +2.09 -0.26", "La6 -2.724 -0.753 -3.268 +2.09 -0.22", "O7 -2.754 -0.724 0.555 -1.35 -0.31", "La8 3.103 2.545 2.758 +2.08 -0.13", "La9 1.248 -0.654 2.778 +2.07 -0.09", "La10 -0.608 2.629 2.815 +2.08 -0.03", "La11 3.077 0.412 -0.146 +2.08 -0.07", "La12 1.250 3.679 -0.121 +2.08 -0.09", "O13 -0.865 2.816 0.376 -1.35 -0.21", "O14 3.356 0.252 2.281 -1.35 -0.21", "O15 1.274 3.962 2.339 -1.35 -0.20", "O16 1.216 -0.948 0.329 -1.35 -0.27", "La17 1.269 -3.153 -0.223 +2.08 -0.44", "La18 -2.828 -0.793 2.941 +2.06 -0.41", "La19 -2.779 3.835 -0.254 +2.06 -0.40", "La20 1.241 6.159 2.903 +2.06 -0.37", "La21 5.255 -0.825 2.892 +2.06 -0.41"]}, "primitive_cell_Å": ["3.9352 0.0000 0.0000", "-1.9676 3.4080 0.0000", "0.0000 0.0000 6.1270"], "supercell_matrix": [[2, 4, 0], [2, -2, 0], [-1, -2, -2]], "nearest_image_Å": 13.6}, "run_times": ["r²SCAN relaxation in VASP, with core levels and a triplet's single point (122 atoms): 2,427 s on 16 vCPUs (Intel Xeon).", "r²SCAN relaxation of the perfect cell in VASP, with core levels (120 atoms): 1,021 s on 16 vCPUs (AMD EPYC).", "r²SCAN single point in VASP, and its Bader charges in critic2, 2 runs (120 to 122 atoms): 481 to 1,805 s each on 16 vCPUs (AMD EPYC).", "r²SCAN single points without a core hole and with each, in VASP, from a semilocal warm-up, 2 runs (120 to 122 atoms): 1,563 to 2,306 s each on 16 vCPUs (AMD EPYC).", "HSE06 single point without a core hole, in VASP, from a semilocal warm-up, 2 runs (120 to 122 atoms): 1,659 to 1,850 s each on 16 vCPUs (AMD EPYC, Intel Xeon).", "HSE06 single point with a core hole, in VASP, from a semilocal warm-up, 4 runs (120 to 122 atoms): 1,027 to 1,780 s each on 16 vCPUs (AMD EPYC, Intel Xeon).", "PBEsol single points without a core hole and with each, in VASP, from a semilocal warm-up, 2 runs (120 to 122 atoms): 542 to 1,007 s each on 16 vCPUs (AMD EPYC).", "PBEsol single point without a core hole, in VASP, from a semilocal warm-up (120 atoms): 292 s on 16 vCPUs (AMD EPYC)."]}